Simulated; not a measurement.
{"material": "amorphous Si₂Ta₂O₉ on monolayer MoS₂", "family": "amorphous insulators on monolayer channels", "design": {"channel": "MoS2", "host": "Si", "guest": "Ta", "share": 0.5, "nitrogen": 0}, "what": "one periodic stack of amorphous Si₂Ta₂O₉ and monolayer MoS₂, with two interfaces", "formula": "Mo12Ta18H8O85S24Si18", "method": "A stack is periodic, with one perfect trigonal prismatic sheet of 12 formula units between the two faces of a film of the insulator. The film was melted and quenched alone by the learned potential PET-MAD, with every mass set to 25 u, and four hydrogens on each face, which extra anions balance (two H₂O in an oxide). Restraints kept it within 21 Å, the anions apart, and each hydrogen on an anion near its face. That potential, with D3's dispersion, laid the sheet on the film and set the stack's height. Then r²SCAN+rVV10 relaxed its atoms for up to about eight steps at Γ, and r²SCAN at one other k-point lined up the sheet and the film's middle by the potentials at their atoms. The insulator's edges are medians over 6 cells of the glass alone, which PET-MAD quenched and r²SCAN relaxed. They are from PBE0 with 1/ε∞ of exact exchange, in one snapshot of PET-MAD's zero-point and 300 K vibrations. The sheet is cut from the 2H crystal, as r²SCAN+rVV10 relaxes that. Its edges are the free sheet's in HSE06, each moved as spin–orbit coupling moves r²SCAN's. The code is our DFT code, but for the crystal, the spin–orbit shifts and the glass's ε∞, which are VASP's.", "check_against_measurements": {"summary": "This method failed its check, against 20 barriers for holes by photoemission on MoS₂ and WS₂ of one or more layers. A change of insulator was 1.31 eV off (root mean square), where 0.5 was allowed and predicting no change gives 1.28. The values were 1.0 eV off, and the worst, one each of TiO₂ and ZnO, 2.5 eV. Three changes of channel on silica were 0.95 eV off, against 0.57. Six conduction edges by internal photoemission were from 0.4 eV too low to 1.4 eV too high. These figures are from before hydrogen was tethered to the anions in the melt. The channel's gap, which the barrier for electrons subtracts, is unchecked, as are the density, the permittivity and the bonds.", "properties": {}}, "caveats": ["The barriers rest on the dipoles of the film's faces, which the potential and the assumed amount of hydrogen set, and the standard errors leave that out. The potential feels no long-range field, and nothing keeps a film unpolarised. So a stack's barriers are for the film's middle, between faces whose own can differ by 2 eV. An insulator that is grown on a sheet may meet it quite differently, and its screening of the sheet's gap isn't included.", "A stack has a gap if r²SCAN gives it over 0.3 eV at its one k-point. The others are averaged in, and the mean is unsound if they are the majority.", "By our own rule, a cell is partly crystallised if its cations' strongest Bragg peak is over half a perfect crystal's. Glassy ones have 0.15 to 0.4 of it, and some lie between.", "The hybrid's gaps of these glasses can miss those of real films by about 2 eV either way. Silica's is 9.9 eV against a measured 8.9 (Afanas'ev and Stesmans, 2000).", "The quick quench leaves defects in some films, such as molecules of water, or silicon with under four anions."], "against_photoemission": "This very pair wasn't compared. In the check's SiO₂ on monolayer MoS₂, the insulator's conduction edge over the channel's valence edge is 1.41 eV above one group's measured value. In the check's SiO₂ on multilayer MoS₂, the insulator's conduction edge over the channel's valence edge is 0.97 eV above one group's measured value. This design may miss by another amount.", "this_stack": {"electron_barrier_ev": 2.103, "hole_barrier_ev": 2.568, "r2scan_gap_at_one_k_point_ev": 2.141}, "mean_of_all_stacks": {"electron_barrier_ev": 1.245, "hole_barrier_ev": 3.424, "percent_with_a_gap": 100.0}, "partly_crystallised": false, "strongest_bragg_peak_of_the_cations": 0.189, "closest_pair_across_without_hydrogen": {"atoms": "S–O", "angstrom": 3.13}, "hydrogens_on_no_anion": 0, "oxygens_with_two_or_more_hydrogens": 0, "silicons_with_under_four_anions": 0, "quench_ps": 13.8, "structure_from_learned_potential": {"lattice_angstrom": [[11.0, 0.0, 0.0], [-5.5, 9.526, 0.0], [0.0, 0.0, 27.28]], "sites_fractional": [["Mo", 0.1457, 0.6578, 0.0571], ["S", 0.8121, 0.3239, 0.0002], ["S", 0.812, 0.3259, 0.114], ["Mo", 0.3124, 0.9903, 0.0574], ["S", 0.9786, 0.6587, 0.0003], ["S", 0.9777, 0.6563, 0.1139], ["Mo", 0.1462, 0.158, 0.0575], ["S", 0.8119, 0.8244, 0.0009], ["S", 0.8119, 0.8234, 0.1148], ["Mo", 0.3139, 0.491, 0.0572], ["S", 0.9772, 0.1565, 0.0014], ["S", 0.9802, 0.1583, 0.1147], ["Mo", 0.4785, 0.8229, 0.0574], ["S", 0.146, 0.4898, 0.0007], ["S", 0.146, 0.491, 0.1136], ["Mo", 0.4787, 0.3244, 0.0572], ["S", 0.1456, 0.9909, 0.0005], ["S", 0.1461, 0.991, 0.1146], ["Mo", 0.6446, 0.6571, 0.0575], ["S", 0.3128, 0.3243, 0.0003], ["S", 0.3131, 0.3248, 0.1143], ["Mo", 0.8121, 0.9906, 0.0582], ["S", 0.4795, 0.6577, 0.0003], ["S", 0.4788, 0.6573, 0.1144], ["Mo", 0.6456, 0.1578, 0.0574], ["S", 0.313, 0.8241, 0.0003], ["S", 0.3124, 0.8238, 0.1142], ["Mo", 0.8114, 0.4909, 0.0568], ["S", 0.479, 0.1576, 0.0004], ["S", 0.4787, 0.1581, 0.1142], ["Mo", 0.9787, 0.824, 0.0577], ["S", 0.6444, 0.4912, 0.0001], ["S", 0.6453, 0.4908, 0.1142], ["Mo", 0.978, 0.3234, 0.0575], ["S", 0.646, 0.9905, 0.0008], ["S", 0.6443, 0.9905, 0.1145], ["Ta", 0.4868, 0.286, 0.7514], ["O", 0.1496, 0.4909, 0.5403], ["Ta", 0.1435, 0.2725, 0.4528], ["Ta", 0.9927, 0.1883, 0.8507], ["O", 0.8975, 0.4062, 0.7058], ["O", 0.9625, 0.5115, 0.5913], ["O", 0.7426, 0.0765, 0.4006], ["O", 0.4088, 0.5882, 0.5861], ["O", 0.7066, 0.3838, 0.6314], ["Ta", 0.5157, 0.7512, 0.6336], ["Si", 0.6463, 0.7448, 0.3659], ["O", 0.7067, 0.239, 0.4616], ["O", 0.7979, 0.6101, 0.6903], ["O", 0.8151, 0.9649, 0.7466], ["O", 0.0507, 0.3399, 0.6214], ["Si", 0.1743, 0.0725, 0.7935], ["O", 0.6535, 0.8701, 0.3335], ["Ta", 0.3385, 0.544, 0.5251], ["O", 0.2089, 0.8656, 0.442], ["O", 0.0312, 0.3462, 0.268], ["O", 0.4508, 0.0288, 0.4794], ["Si", 0.905, 0.1882, 0.2598], ["Ta", 0.208, 0.0361, 0.5908], ["O", 0.1763, 0.9461, 0.6493], ["Ta", 0.8253, 0.3076, 0.7629], ["O", 0.0414, 0.5695, 0.8969], ["O", 0.2901, 0.9265, 0.5591], ["Ta", 0.9412, 0.7134, 0.5344], ["O", 0.0119, 0.1472, 0.6861], ["O", 0.3348, 0.7555, 0.6281], ["O", 0.9201, 0.0159, 0.3541], ["O", 0.3533, 0.0729, 0.368], ["Si", 0.127, 0.8398, 0.2608], ["O", 0.4332, 0.6579, 0.6976], ["O", 0.9321, 0.2284, 0.7881], ["Si", 0.7926, 0.1555, 0.4541], ["O", 0.9688, 0.0815, 0.2571], ["O", 0.2341, 0.5815, 0.2273], ["O", 0.1445, 0.9741, 0.8407], ["O", 0.5537, 0.8554, 0.7682], ["O", 0.6821, 0.6282, 0.3421], ["O", 0.4378, 0.021, 0.6629], ["O", 0.4677, 0.3549, 0.3496], ["Si", 0.3281, 0.2067, 0.3654], ["O", 0.0316, 0.0646, 0.4545], ["O", 0.4047, 0.4604, 0.8691], ["O", 0.6538, 0.694, 0.6327], ["O", 0.1521, 0.1694, 0.6048], ["O", 0.094, 0.7003, 0.5169], ["Si", 0.0245, 0.1827, 0.6277], ["O", 0.6581, 0.3234, 0.778], ["O", 0.1697, 0.218, 0.8088], ["Si", 0.199, 0.4529, 0.2652], ["O", 0.1316, 0.6434, 0.3829], ["O", 0.9629, 0.2586, 0.4481], ["O", 0.3472, 0.6125, 0.7906], ["Si", 0.8031, 0.7231, 0.6508], ["O", 0.7027, 0.1444, 0.6291], ["Ta", 0.8934, 0.5289, 0.6546], ["O", 0.1258, 0.7543, 0.2133], ["O", 0.8244, 0.186, 0.2101], ["O", 0.4882, 0.6128, 0.3835], ["O", 0.4934, 0.2708, 0.6867], ["Ta", 0.3098, 0.4379, 0.8161], ["Si", 0.5698, 0.185, 0.497], ["O", 0.3992, 0.1814, 0.5916], ["O", 0.1041, 0.1883, 0.9036], ["O", 0.2073, 0.1778, 0.3253], ["O", 0.0764, 0.6798, 0.6718], ["O", 0.7986, 0.1369, 0.3062], ["Ta", 0.2965, 0.8492, 0.5002], ["O", 0.8802, 0.6866, 0.6058], ["O", 0.2763, 0.2439, 0.4158], ["O", 0.364, 0.7197, 0.4974], ["Si", 0.409, 0.7252, 0.7465], ["O", 0.3328, 0.12, 0.7757], ["O", 0.9175, 0.4513, 0.8137], ["O", 0.496, 0.5322, 0.4985], ["O", 0.5923, 0.8864, 0.5806], ["O", 0.2507, 0.5232, 0.3192], ["O", 0.6028, 0.16, 0.5534], ["O", 0.9045, 0.2783, 0.884], ["O", 0.9016, 0.8788, 0.6715], ["O", 0.1932, 0.0102, 0.2563], ["O", 0.7435, 0.0403, 0.4975], ["O", 0.7476, 0.8155, 0.4126], ["Si", 0.7772, 0.0297, 0.35], ["O", 0.2098, 0.8178, 0.3063], ["Ta", 0.7383, 0.0776, 0.5688], ["Ta", 0.9474, 0.9002, 0.4198], ["O", 0.7526, 0.5618, 0.5157], ["O", 0.6945, 0.122, 0.7397], ["Ta", 0.5593, 0.1948, 0.6266], ["O", 0.8864, 0.0644, 0.5992], ["O", 0.2304, 0.3268, 0.5112], ["O", 0.6309, 0.9096, 0.6762], ["O", 0.8864, 0.2704, 0.5459], ["O", 0.0419, 0.9081, 0.5511], ["O", 0.2842, 0.3786, 0.2457], ["O", 0.0649, 0.9965, 0.7496], ["O", 0.6267, 0.4917, 0.427], ["Ta", 0.2752, 0.6077, 0.3808], ["Si", 0.9981, 0.4392, 0.8607], ["Si", 0.604, 0.4757, 0.487], ["O", 0.5286, 0.307, 0.4964], ["O", 0.0713, 0.9058, 0.3692], ["Ta", 0.0495, 0.0075, 0.3001], ["Ta", 0.2505, 0.8687, 0.3743], ["O", 0.8745, 0.9922, 0.8455], ["O", 0.9724, 0.8139, 0.2804], ["Si", 0.9495, 0.9967, 0.7129], ["Si", 0.0108, 0.402, 0.5729], ["Si", 0.5614, 0.5023, 0.3764], ["O", 0.9331, 0.7787, 0.4673], ["O", 0.1327, 0.418, 0.8452], ["O", 0.2312, 0.4707, 0.4301], ["O", 0.3083, 0.791, 0.7333], ["Si", 0.6719, 0.9664, 0.731], ["O", 0.4274, 0.4119, 0.7671], ["Ta", 0.2699, 0.8376, 0.6705], ["O", 0.39, 0.8113, 0.3816], ["H", 0.251, 0.5638, 0.194], ["H", 0.1623, 0.6903, 0.2184], ["H", 0.7461, 0.0987, 0.1993], ["H", 0.2806, 0.3032, 0.2649], ["H", 0.203, 0.2293, 0.91], ["H", 0.1016, 0.5792, 0.924], ["H", 0.0502, 0.9255, 0.8534], ["H", 0.8212, 0.9508, 0.8155]]}, "structure_after_r2scan": {"lattice_angstrom": [[11.0, 0.0, 0.0], [-5.5, 9.526, 0.0], [0.0, 0.0, 27.28]], "sites_fractional": [["Mo", 0.0688, 0.596, 0.0618], ["S", 0.736, 0.2628, 0.0044], ["S", 0.7352, 0.2626, 0.1188], ["Mo", 0.2357, 0.9295, 0.0621], ["S", 0.902, 0.5966, 0.0046], ["S", 0.9024, 0.5957, 0.1191], ["Mo", 0.069, 0.0958, 0.0624], ["S", 0.7357, 0.7624, 0.005], ["S", 0.7366, 0.7631, 0.1195], ["Mo", 0.2364, 0.4298, 0.0624], ["S", 0.9024, 0.0954, 0.0048], ["S", 0.902, 0.0955, 0.1193], ["Mo", 0.4027, 0.7627, 0.0619], ["S", 0.0697, 0.4286, 0.0049], ["S", 0.0686, 0.4293, 0.1191], ["Mo", 0.4033, 0.2628, 0.0627], ["S", 0.0691, 0.9299, 0.0047], ["S", 0.0691, 0.9291, 0.1195], ["Mo", 0.5694, 0.596, 0.0625], ["S", 0.2373, 0.2631, 0.0059], ["S", 0.2358, 0.2627, 0.1198], ["Mo", 0.7359, 0.9294, 0.0621], ["S", 0.4031, 0.5958, 0.005], ["S", 0.4025, 0.5966, 0.1197], ["Mo", 0.569, 0.096, 0.0617], ["S", 0.2361, 0.7631, 0.0046], ["S", 0.236, 0.7623, 0.1188], ["Mo", 0.736, 0.4297, 0.0619], ["S", 0.4022, 0.0965, 0.0049], ["S", 0.4027, 0.0953, 0.1195], ["Mo", 0.9028, 0.7628, 0.0621], ["S", 0.5689, 0.4295, 0.005], ["S", 0.5703, 0.4296, 0.1197], ["Mo", 0.902, 0.2621, 0.0619], ["S", 0.5695, 0.9293, 0.0046], ["S", 0.5693, 0.9298, 0.1191], ["Ta", 0.5059, 0.294, 0.7487], ["O", 0.1675, 0.5038, 0.533], ["Ta", 0.1651, 0.2815, 0.4529], ["Ta", 0.0021, 0.1897, 0.8468], ["O", 0.9147, 0.4182, 0.7019], ["O", 0.9868, 0.5386, 0.5839], ["O", 0.7639, 0.0999, 0.3977], ["O", 0.4238, 0.6109, 0.577], ["O", 0.7315, 0.3951, 0.628], ["Ta", 0.5315, 0.7624, 0.628], ["Si", 0.6864, 0.7743, 0.3662], ["O", 0.7343, 0.2614, 0.4598], ["O", 0.8183, 0.6247, 0.6875], ["O", 0.8317, 0.9749, 0.74], ["O", 0.0728, 0.3589, 0.6156], ["Si", 0.1902, 0.0806, 0.789], ["O", 0.6898, 0.8956, 0.3327], ["Ta", 0.355, 0.5523, 0.5161], ["O", 0.2248, 0.9168, 0.4418], ["O", 0.0771, 0.3835, 0.2875], ["O", 0.4813, 0.041, 0.4724], ["Si", 0.9522, 0.24, 0.2644], ["Ta", 0.2245, 0.0466, 0.5851], ["O", 0.195, 0.9579, 0.6434], ["Ta", 0.8436, 0.3173, 0.7591], ["O", 0.0458, 0.5659, 0.8961], ["O", 0.3145, 0.9477, 0.5497], ["Ta", 0.9633, 0.7067, 0.5337], ["O", 0.0329, 0.164, 0.681], ["O", 0.3561, 0.7795, 0.623], ["O", 0.957, 0.0584, 0.3528], ["O", 0.3853, 0.0995, 0.3632], ["Si", 0.1172, 0.8375, 0.2673], ["O", 0.4454, 0.6656, 0.6908], ["O", 0.9511, 0.2375, 0.7831], ["Si", 0.8167, 0.1746, 0.4512], ["O", 0.0094, 0.1288, 0.2554], ["O", 0.2562, 0.6168, 0.2386], ["O", 0.1568, 0.9751, 0.8342], ["O", 0.5709, 0.8588, 0.7625], ["O", 0.7119, 0.6521, 0.3417], ["O", 0.4554, 0.0397, 0.6636], ["O", 0.4927, 0.3841, 0.3513], ["Si", 0.3557, 0.2305, 0.3627], ["O", 0.056, 0.0741, 0.4616], ["O", 0.4211, 0.4777, 0.8659], ["O", 0.6698, 0.7049, 0.6291], ["O", 0.1663, 0.178, 0.5986], ["O", 0.1238, 0.7123, 0.5103], ["Si", 0.0443, 0.1998, 0.6227], ["O", 0.6757, 0.329, 0.7765], ["O", 0.1844, 0.2233, 0.807], ["Si", 0.2405, 0.5018, 0.28], ["O", 0.1761, 0.6842, 0.401], ["O", 0.988, 0.2727, 0.4456], ["O", 0.3569, 0.6139, 0.784], ["Si", 0.8197, 0.7356, 0.6476], ["O", 0.7148, 0.1521, 0.6261], ["Ta", 0.9121, 0.5437, 0.6513], ["O", 0.0919, 0.7336, 0.2226], ["O", 0.9025, 0.2823, 0.2149], ["O", 0.5307, 0.6483, 0.3886], ["O", 0.5206, 0.292, 0.6835], ["Ta", 0.3234, 0.4443, 0.8134], ["Si", 0.5915, 0.1976, 0.4927], ["O", 0.4156, 0.192, 0.5896], ["O", 0.098, 0.1772, 0.9021], ["O", 0.2438, 0.2076, 0.32], ["O", 0.0969, 0.692, 0.6687], ["O", 0.8235, 0.163, 0.3033], ["Ta", 0.3143, 0.8668, 0.4916], ["O", 0.8945, 0.6929, 0.6039], ["O", 0.2887, 0.2477, 0.4131], ["O", 0.3769, 0.7253, 0.4788], ["Si", 0.4239, 0.7303, 0.7413], ["O", 0.3482, 0.1267, 0.7709], ["O", 0.9408, 0.4625, 0.8089], ["O", 0.5199, 0.5434, 0.4957], ["O", 0.6117, 0.8988, 0.5751], ["O", 0.2918, 0.5775, 0.3333], ["O", 0.6198, 0.1728, 0.5497], ["O", 0.91, 0.2785, 0.8779], ["O", 0.9211, 0.8939, 0.6655], ["O", 0.2075, 0.0088, 0.2597], ["O", 0.7653, 0.0569, 0.4937], ["O", 0.7939, 0.8471, 0.4113], ["Si", 0.808, 0.059, 0.3477], ["O", 0.1993, 0.8109, 0.3128], ["Ta", 0.7545, 0.0915, 0.5649], ["Ta", 0.9872, 0.9152, 0.424], ["O", 0.7712, 0.5593, 0.5159], ["O", 0.7108, 0.1304, 0.7357], ["Ta", 0.5757, 0.2075, 0.6245], ["O", 0.9037, 0.0823, 0.5953], ["O", 0.2547, 0.3364, 0.5116], ["O", 0.6433, 0.9199, 0.6709], ["O", 0.9015, 0.2886, 0.5431], ["O", 0.0564, 0.9017, 0.5497], ["O", 0.3379, 0.4415, 0.2601], ["O", 0.0832, 0.0104, 0.7438], ["O", 0.6611, 0.5131, 0.4261], ["Ta", 0.3222, 0.6534, 0.3968], ["Si", 0.0101, 0.4419, 0.8579], ["Si", 0.6262, 0.4845, 0.4849], ["O", 0.5421, 0.3139, 0.4911], ["O", 0.1024, 0.9398, 0.3681], ["Ta", 0.0748, 0.0401, 0.2989], ["Ta", 0.2758, 0.8983, 0.3742], ["O", 0.8846, 0.9946, 0.8395], ["O", 0.9742, 0.8406, 0.2847], ["Si", 0.9686, 0.0118, 0.7073], ["Si", 0.0305, 0.4212, 0.5675], ["Si", 0.5926, 0.5309, 0.3774], ["O", 0.9498, 0.775, 0.4672], ["O", 0.1452, 0.4195, 0.8445], ["O", 0.2682, 0.4826, 0.4347], ["O", 0.3266, 0.8011, 0.7296], ["Si", 0.6872, 0.9751, 0.726], ["O", 0.4457, 0.4172, 0.7666], ["Ta", 0.2889, 0.8524, 0.6677], ["O", 0.4243, 0.8569, 0.3818], ["H", 0.3102, 0.6184, 0.2104], ["H", 0.1467, 0.686, 0.2243], ["H", 0.8137, 0.2166, 0.2003], ["H", 0.3269, 0.3586, 0.2765], ["H", 0.1852, 0.2203, 0.9198], ["H", 0.0784, 0.5593, 0.9283], ["H", 0.0637, 0.9283, 0.8478], ["H", 0.8309, 0.9489, 0.8102]]}, "definitions": "The barrier for holes is the channel's valence edge less the insulator's, and that for electrons is the insulator's conduction edge less the channel's. By our own rule, the glass's valence edge passes over one filled level for every 20 anions, which in oxides usually puts it 0.2 to 0.7 eV under the highest, and with nitrogen can put it further. Its conduction edge passes over up to as many empty levels that are spread over fewer than ten atoms.", "run_times": ["r²SCAN and HSE06 on the channel in our DFT code, 2 runs (3 to 12 atoms): 8 to 30 s each on 16 vCPUs (AMD EPYC, Intel Xeon).", "melt, quench and vibrations of the glass with PET-MAD, 6 runs (104 atoms): 1,718 to 2,191 s each on 4 vCPUs (AMD EPYC).", "r²SCAN relaxation of the glass in our DFT code, 6 runs (104 atoms): 182 to 539 s each on 16 vCPUs (AMD EPYC, Intel Xeon).", "levels of the glass in our DFT code, once with HSE06 and twice with dielectric-dependent PBE0, 6 runs (104 atoms): 229 to 577 s each on 16 vCPUs (AMD EPYC, Intel Xeon).", "melt and quench of the film with PET-MAD, 16 runs (129 atoms): 818 to 2,150 s each on 4 vCPUs (AMD EPYC, Intel Xeon).", "relaxation of the sheet on the film with PET-MAD and D3, 16 runs (165 atoms): 249 to 779 s each on 4 vCPUs (AMD EPYC, Intel Xeon).", "r²SCAN+rVV10 relaxation of the stack in our DFT code, 16 runs (165 atoms): 58 to 163 s each on 16 vCPUs (AMD EPYC, Intel Xeon)."]}